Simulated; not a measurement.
{"formula": "Sr2Ca3Mg3", "space_group": "Immm", "property": "relaxed structure and formation energy", "method": {"name": "r²SCAN", "program": "dft", "known_error": "On alloys and other crystals with few anions or none in our tests, it missed measured formation enthalpies by 0.05 eV per atom and volumes by 1.5% on average. Its competing phases and elements may have used any of our builds. Put on one zero, their energies agreed within 0.13 meV per atom in nine of ten, but about one magnetic run in fifty ended in another state."}, "notes": ["A learned potential took the relaxation's first steps, and DFT finished it. No distortion of lower symmetry was looked for, except any that an order of spins or orbitals brings, so the crystal may be unstable against one.", "The hull is built from a list of measured and predicted phases of these elements, in the same method. Most of those were relaxed by a learned potential and then loosely by DFT, which in a few left the potential's cell as it was.", "The states at the Fermi level are averaged over about 0.1 eV.", "A label such as Ca1 counts that element's sites, in the structure's order.", "The formation energy is relative to fcc Sr (ferromagnetic in r²SCAN, unlike the real metal; the moments lower that metal by about 8 meV per Sr atom), fcc Ca and hcp Mg.", "Our list of phases has no other structure of this formula, so none was compared."], "caution": "Some of these results are doubtful; see the notes after them.", "structure": {"cell": {"a": 4.26, "b": 5.811, "c": 23.95}, "sites": [["Sr", "4i", 0, 0, 0.2275], ["Ca", "2a", 0, 0, 0], ["Ca", "4j", 0.5, 0, 0.385], ["Mg", "2c", 0.5, 0.5, 0], ["Mg", "4j", 0.5, 0, 0.1093]], "relaxed_in": "r²SCAN", "before_relaxation": {"source": "a calculated one from the Alexandria database", "space_group": "Immm", "cell": {"a": 4.269, "b": 5.807, "c": 23.645}, "sites": [["Sr", "4i", 0, 0, 0.2299], ["Ca", "2a", 0, 0, 0], ["Ca", "4j", 0.5, 0, 0.3849], ["Mg", "2c", 0.5, 0.5, 0], ["Mg", "4j", 0.5, 0, 0.1111]]}}, "values": {"formation_energy_eV_per_atom": 0.007, "energy_above_hull_meV_per_atom": 85, "cohesive_energy_eV_per_atom": 1.86, "band_gap_eV": 0.0, "states_at_fermi_level_per_eV_per_atom": 0.73, "unenhanced_sommerfeld_coefficient_mJ_per_K2_per_mol_of_atoms": 1.73, "density_g_per_cm3": 2.06, "volume_Å3_per_atom": 37.06, "magnetic_order": "ferromagnetic", "kind_of_order_is_decided_in_this_method": false, "net_moment_μB_per_formula_unit": 0.5, "dimensions_of_bonding": 3, "is_polar": false, "nearest_neighbours_Å": {"Ca–Mg": 3.37, "Sr–Mg": 3.54}, "neighbours": {"Sr": "2 Mg at 3.54 Å, 6 Sr (4 at 3.76 and 2 at 4.26 Å) and 4 Ca (2 at 3.96 and 2 at 4.33 Å)", "Ca1": "8 Mg (4 at 3.37 and 4 at 3.60 Å) and 4 Ca at 4.00 Å", "Ca2": "6 Mg (2 at 3.48 and 4 at 3.61 Å), 4 Sr (2 at 3.96 and 2 at 4.33 Å) and 4 Ca (2 at 4.00 and 2 at 4.26 Å)", "Mg1": "8 Ca (4 at 3.48 and 4 at 3.60 Å)", "Mg2": "6 Ca (2 at 3.37 and 4 at 3.61 Å) and 2 Sr at 3.54 Å"}, "shortest_distances_of_other_pairs_Å": {"Mg–Mg": 3.91}, "lowest_mixture_of_other_formulas": [{"formula": "CaMg2", "space_group": "P6_3/mmc", "share_of_atoms": 0.562, "formation_energy_eV_per_atom": -0.131, "structure_is_from": "the Materials Project"}, {"formula": "Sr2Ca", "space_group": "P-3m1", "share_of_atoms": 0.375, "formation_energy_eV_per_atom": -0.01, "structure_is_from": "our own calculations"}, {"formula": "Ca", "share_of_atoms": 0.062}], "energy_above_that_mixture_meV_per_atom": 85}, "notes_on_the_results": {"notes": ["A rougher run with slight opposed spins ended close enough in energy to parallel spins that those may not be the lowest, so the kind of order isn't decided.", "DFT often gives a metal weak moments that the real one lacks, so this one's may not be real."]}, "run_times": {"relaxation_and_ground_state": ["The learned potential PET-MAD, first guess at the structure, which DFT may not use (8 atoms): 13 s on 4 vCPUs (AMD EPYC).", "r²SCAN single point, 5 runs (8 atoms): from 13 s (120 k-points, light settings) to 62 s (120 k-points, spin-polarised, light settings) on 4 vCPUs (Intel Xeon), summing to 2.6 min.", "r²SCAN single point, 4 runs (16 atoms, 60 k-points, spin-polarised, light settings): 12 to 20 s each on 16 vCPUs (AMD EPYC), summing to 65 s.", "r²SCAN relaxation, 3 runs (8 atoms): from 20 s (336 k-points, 7 steps) to 49 s (336 k-points, spin-polarised, 7 steps) on 16 vCPUs (AMD EPYC), summing to 91 s.", "r²SCAN single point with band energies (8 atoms, 336 k-points, bands at 144 k-points, spin-polarised): 29 s on 16 vCPUs (AMD EPYC).", "Together these used 60 vCPU-minutes."]}}